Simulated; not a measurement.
{"formula": "NbMn4Ru", "space_group": "F-43m", "property": "magnetic moments under pressure", "method": {"name": "r²SCAN, from cells of slightly less and more volume with the shape and atoms relaxed, at 0 K", "program": "dft", "known_error": "In our tests of r²SCAN on three strongly magnetic metals, the net moment's fall with pressure was within 12% of the measured one in two of them, but three times too small in YFe₂, and in 29 crystals whose d ln m/d ln V was 1 or more, another meta-GGA found no magnetic order in half, and typically differed by a factor of two in the rest."}, "notes": ["r²SCAN can give V, Cr or Mn moments that are too large, or that the real metal lacks, and may then make it far too soft. In one test, on ten metals in which a third or more of the atoms were of those elements and had at least 1 μB, three bulk moduli were 24 to 43% below the measured ones, and the rest within 18%.", "The remaining notes are on the crystal's structure and ground state.", "r²SCAN can give a metal moments that are too large, or that the real one lacks, and can choose the wrong order."], "caution": "Some of these results are doubtful; see the notes after them.", "structure": {"cell": {"a": 6.843}, "sites": [["Nb", "4a", 0, 0, 0], ["Mn", "16e", 0.6246, 0.6246, 0.6246], ["Ru", "4c", 0.25, 0.25, 0.25]], "relaxed_in": "r²SCAN", "starting_structure": "a calculated one from the Alexandria database"}, "values": {"log_moment_slope_with_log_volume": 1.95, "hydrostatic_bulk_modulus_GPa": 141}, "ground_state": {"method": "r²SCAN", "program": "dft", "energy_above_hull_meV_per_atom": 150, "magnetic_order": "antiferromagnetic"}, "notes_on_the_results": {"notes": ["With 2% less and more volume (steps of 0.02 in ln V), and the shape and atoms relaxed, in the same magnetic order, the pressure changes by +3.02 and −2.63 GPa, which is a bulk modulus of 141 GPa.", "The integral of the spin density's size, which is 1.92 μB per atom, changes by −3.88% when squeezed and by +3.93% when stretched, so d ln m/d ln V is 1.95.", "Its elastic constants didn't settle whether the structure is mechanically stable, and these results are for it with its symmetry kept.", "The remaining notes are on the crystal's structure and ground state.", "Another structure of this formula, one from our own calculations in space group P-6m2, lies 28 meV per atom below the crystal.", "In its magnetic order, a distortion strains the crystal by up to 2.1%, which is averaged out in the structure that is given."]}, "run_times": {"this_property": ["r²SCAN relaxation in a fixed cell, 7 runs (6 atoms, 10×10×10 k-mesh, spin-polarised): from 25 s (1 step) to 43 s (4 steps) on 16 vCPUs (AMD EPYC), summing to 3.6 min."]}}